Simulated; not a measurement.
{"formula": "TaCo2Au", "space_group": "P4/mmm", "property": "magnetic ordering temperature, exchange couplings and magnons", "method": {"name": "r²SCAN linear response, with a classical Monte Carlo", "program": "The DFT code and UppASD 6.0.2"}, "notes": ["The spins are turned slightly, with all the electrons free to relax, and the energy is mapped on E = −Σ J e·e over pairs of unit vectors, so a positive J favours parallel spins.", "The Curie–Weiss temperature is much rougher than an ordering temperature, and can have the wrong sign where couplings compete.", "A coupling's neighbours are the number of such pairs that an atom of its first site has, on average.", "The values leave out spin–orbit coupling.", "The remaining notes are on the crystal's structure and ground state.", "r²SCAN puts the magnetic metals Cr, Fe and Co too low in energy beside many of their compounds, so one that has been made can seem unstable, most of all where that element is among its competing phases.", "r²SCAN can give a metal moments that are too large, or that the real one lacks, and can choose the wrong order."], "caution": "Some of these results are doubtful; see the notes after them.", "values": {"neel_temperature_K": 424, "mean_field_temperature_K": 636, "curie_weiss_temperature_K": -657, "model_keeps_the_order": true, "magnon_bandwidth_meV": 697, "fastest_magnon_speed_km_per_s": 150, "slowest_magnon_speed_km_per_s": 99, "mean_spins_with_what_they_induce_μB": {"Co": 1.02}, "chief_couplings": [{"pair": "Co–Co", "distance_Å": 2.83, "neighbours": 4, "spins": "parallel", "J_meV": 25.0}, {"pair": "Co–Co", "distance_Å": 3.44, "neighbours": 2, "spins": "opposed", "J_meV": -18.4}, {"pair": "Co–Co", "distance_Å": 4.0, "neighbours": 4, "spins": "parallel", "J_meV": -26.8}, {"pair": "Co–Co", "distance_Å": 4.45, "neighbours": 8, "spins": "opposed", "J_meV": -13.1}, {"pair": "Co–Co", "distance_Å": 5.27, "neighbours": 8, "spins": "opposed", "J_meV": -2.3}, {"pair": "Co–Co", "distance_Å": 5.66, "neighbours": 4, "spins": "parallel", "J_meV": 3.7}, {"pair": "Co–Co", "distance_Å": 8.0, "neighbours": 2, "spins": "parallel", "J_meV": 2.6}, {"pair": "Co–Co", "distance_Å": 8.0, "neighbours": 2, "spins": "parallel", "J_meV": 2.0}]}, "structure": {"cell": {"a": 4, "c": 3.438}, "sites": [["Ta", "1a", 0, 0, 0], ["Co", "2e", 0, 0.5, 0.5], ["Au", "1c", 0.5, 0.5, 0]], "relaxed_in": "r²SCAN", "starting_structure": "a calculated one from the Alexandria database"}, "ground_state": {"method": "r²SCAN", "program": "dft", "energy_above_hull_meV_per_atom": 107, "magnetic_order": "antiferromagnetic"}, "notes_on_the_results": {"notes": ["The state that began with all its spins parallel has lost its moments, and lies 74 meV per spin above this order in r²SCAN, which is far less than parallel spins do in the model. So its spins don't follow the model, and none of these values can be relied on.", "In this calculation it is a metal.", "All of one atom's couplings add up to: Co +165 meV. In such a sum each counts as positive where it favours this order. The model fades them out between 12 and 24 Å, and each sum is of the faded ones, though the chief couplings are given whole. In the model, parallel spins lie 167 meV per spin above this order, with the structure held.", "In the model this order is stable against every small turn, so no spiral, canting or other order lies lower.", "Moments this small change their size as they turn, which the model leaves out, so the temperatures may be wrong by a factor of two or more. Couplings that oppose this order cancel 50% of those that favour it. The Monte Carlo's figure is sensitive to errors in that share.", "The magnons are from linear spin-wave theory without anisotropy. The higher magnons would be broadened by the electrons' spin flips. The model holds these small moments at a fixed size, so its magnons may be far off.", "The response is on a k-mesh of 1,183 points, with a smearing of 0.1 eV.", "A metal's distant couplings converge slowly. In our test on 142 metals of up to 16 atoms, by the force theorem, a k-mesh 1.5 times as fine, with the couplings faded out by 36 Å, changed the mean-field temperature by a median 1%. It changed those stiffnesses and magnon speeds that we would give as values by a median 3%, and one in ten by over 14%, and it reversed the order's stability against small turns in 9 of the metals."]}, "run_times": {"this_property": ["r²SCAN single point (8 atoms, 128 k-points, spin-polarised, light settings): 18 s on 4 vCPUs (Intel Xeon).", "r²SCAN single point with exchange couplings (8 atoms, 1,183 k-points, spin-polarised): 43 min on 8 vCPUs (Intel Xeon).", "UppASD, classical Heisenberg Monte Carlo temperature scan with the model's ground state and spin waves (4 spins and 4,184 couplings per cell, supercells of some thousands of spins): 8.6 min on 4 vCPUs (AMD EPYC).", "Together these used 6.3 vCPU-hours."]}}